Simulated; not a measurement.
{"formula": "C10H10F2S2", "space_group": "P-1", "property": "electric field gradients and quadrupole couplings", "method": {"name": "r²SCAN+rVV10", "program": "dft", "known_error": "In our tests on 74 crystals, 83 quadrupole couplings of various elements lay typically 10% from the measured ones, and within 25% four times in five, though small ones can be far off."}, "notes": ["The gradients are for atoms at rest. Vzz is the tensor's principal value of largest size. A coupling is the size of eQVzz/h, for the isotope's tabulated quadrupole moment Q (Stone, IAEA, INDC(NDS)-0833, 2021). A site's number counts its element's sites in the structure's order.", "Our tests had no ²H. Where water or a CH₃, NH₃ or NH₄ group turns, a measured coupling is an average, and can be far smaller.", "The remaining notes are on the crystal's structure and ground state.", "In a crystal of molecules, the gap in r²SCAN+rVV10 was typically 35 to 45% narrower than by G₀W₀ in our tests."], "caution": "Some of these results are doubtful; see the notes after them.", "values": {"sites": {"C1": {"Vzz_1e21_V_per_m2": 0.94, "asymmetry": 1.0}, "C2": {"Vzz_1e21_V_per_m2": -2.13, "asymmetry": 0.8}, "C3": {"Vzz_1e21_V_per_m2": 2.34, "asymmetry": 0.27}, "C4": {"Vzz_1e21_V_per_m2": 3.13, "asymmetry": 0.01}, "C5": {"Vzz_1e21_V_per_m2": 2.04, "asymmetry": 0.29}, "C6": {"Vzz_1e21_V_per_m2": -4.16, "asymmetry": 0.83}, "C7": {"Vzz_1e21_V_per_m2": -4.24, "asymmetry": 0.93}, "C8": {"Vzz_1e21_V_per_m2": 2.46, "asymmetry": 0.27}, "C9": {"Vzz_1e21_V_per_m2": -0.64, "asymmetry": 0.09}, "C10": {"Vzz_1e21_V_per_m2": 2.07, "asymmetry": 0.3}, "H1": {"Vzz_1e21_V_per_m2": 2.75, "asymmetry": 0.03, "isotope": "2H", "quadrupole_coupling_size_MHz": 0.19, "highest_NQR_line_MHz": 0.144}, "H2": {"Vzz_1e21_V_per_m2": 2.59, "asymmetry": 0.03, "isotope": "2H", "quadrupole_coupling_size_MHz": 0.179, "highest_NQR_line_MHz": 0.136}, "H3": {"Vzz_1e21_V_per_m2": 2.62, "asymmetry": 0.03, "isotope": "2H", "quadrupole_coupling_size_MHz": 0.181, "highest_NQR_line_MHz": 0.137}, "H4": {"Vzz_1e21_V_per_m2": 2.67, "asymmetry": 0.01, "isotope": "2H", "quadrupole_coupling_size_MHz": 0.184, "highest_NQR_line_MHz": 0.139}, "H5": {"Vzz_1e21_V_per_m2": 2.9, "asymmetry": 0.06, "isotope": "2H", "quadrupole_coupling_size_MHz": 0.2, "highest_NQR_line_MHz": 0.153}, "H6": {"Vzz_1e21_V_per_m2": 2.84, "asymmetry": 0.07, "isotope": "2H", "quadrupole_coupling_size_MHz": 0.197, "highest_NQR_line_MHz": 0.151}, "H7": {"Vzz_1e21_V_per_m2": 2.71, "asymmetry": 0.02, "isotope": "2H", "quadrupole_coupling_size_MHz": 0.187, "highest_NQR_line_MHz": 0.141}, "H8": {"Vzz_1e21_V_per_m2": 2.73, "asymmetry": 0.03, "isotope": "2H", "quadrupole_coupling_size_MHz": 0.189, "highest_NQR_line_MHz": 0.143}, "H9": {"Vzz_1e21_V_per_m2": 2.74, "asymmetry": 0.03, "isotope": "2H", "quadrupole_coupling_size_MHz": 0.19, "highest_NQR_line_MHz": 0.143}, "H10": {"Vzz_1e21_V_per_m2": 2.8, "asymmetry": 0.08, "isotope": "2H", "quadrupole_coupling_size_MHz": 0.193, "highest_NQR_line_MHz": 0.149}, "S1": {"Vzz_1e21_V_per_m2": -27.2, "asymmetry": 0.55, "Vzz_axis": "at 90° to its shortest bond (to C)", "isotope": "33S", "quadrupole_coupling_size_MHz": 45.7, "highest_NQR_line_MHz": 24.0}, "S2": {"Vzz_1e21_V_per_m2": -26.4, "asymmetry": 0.54, "Vzz_axis": "at 89° to its shortest bond (to C)", "isotope": "33S", "quadrupole_coupling_size_MHz": 44.3, "highest_NQR_line_MHz": 23.2}, "F1": {"Vzz_1e21_V_per_m2": 27.5, "asymmetry": 0.19}, "F2": {"Vzz_1e21_V_per_m2": 27.3, "asymmetry": 0.18}}}, "structure": {"cell": {"a": 5.18, "b": 7.567, "c": 12.797, "alpha": 83.03, "beta": 84.33, "gamma": 75.15}, "sites": [["C", "2i", 0.0286, 0.4367, 0.2063], ["C", "2i", 0.0157, 0.4229, 0.7168], ["C", "2i", 0.0219, 0.0779, 0.6712], ["C", "2i", 0.1325, 0.1702, 0.0617], ["C", "2i", 0.1041, 0.6923, 0.9403], ["C", "2i", 0.1504, 0.5636, 0.8681], ["C", "2i", 0.2617, 0.2949, 0.204], ["C", "2i", 0.2517, 0.2755, 0.5362], ["C", "2i", 0.2527, 0.0841, 0.5888], ["C", "2i", 0.318, 0.1615, 0.1347], ["H", "2i", 0.0288, 0.9363, 0.7027], ["H", "2i", 0.0619, 0.3379, 0.4999], ["H", "2i", 0.1567, 0.5451, 0.3311], ["H", "2i", 0.1716, 0.8628, 0.3627], ["H", "2i", 0.1734, 0.0687, 0.0055], ["H", "2i", 0.2501, 0.682, 0.9973], ["H", "2i", 0.2368, -0.0008, 0.5271], ["H", "2i", 0.4125, 0.2711, 0.4739], ["H", "2i", 0.4425, 0.0215, 0.6242], ["H", "2i", 0.4998, 0.0523, 0.1404], ["S", "2i", 0.0274, 0.1959, 0.7857], ["S", "2i", 0.3077, 0.4302, 0.6246], ["F", "2i", 0.3793, 0.4308, 0.8702], ["F", "2i", 0.4422, 0.2861, 0.275]], "relaxed_in": "r²SCAN+rVV10", "starting_structure": "a measured one from the Crystallography Open Database"}, "ground_state": {"method": "r²SCAN+rVV10", "program": "dft", "energy_above_hull_meV_per_atom": 178, "magnetic_order": "none"}, "notes_on_the_results": {"notes": ["By Löwdin's projections, S1's p orbital along the axis of Vzz holds 1.89 electrons, and the two across it 1.13 each on average; S2's p orbital along the axis of Vzz holds 1.89 electrons, and the two across it 1.14 each on average. These counts move charge from anions to cations, so they compare only between sites with like neighbours, and to about 0.03 electron. In our tests such counts followed large changes of a gradient, but not always those of about 10%.", "Where the asymmetry is near 1, Vzz's sign and axis say little.", "The remaining notes are on the crystal's structure and ground state.", "Its volume ends 8% smaller than in the measured structure from which it began. The calculation leaves out thermal and zero-point expansion."]}, "run_times": {"this_property": ["r²SCAN+rVV10 single point with electric field gradients (48 atoms, 96 k-points): 24 s on 16 vCPUs (AMD EPYC).", "r²SCAN+rVV10 single point (48 atoms, 96 k-points): 37 s on 16 vCPUs (AMD EPYC).", "Together these used 16 vCPU-minutes."]}}